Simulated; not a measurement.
{"material": "Al₀.₄₃₇₅Ga₀.₅₆₂₅N/Al₀.₁₂₅Ga₀.₈₇₅N on AlN(0001)", "family": "junctions of wurtzite nitrides and oxides", "design": {"substrate": "AlN", "face": "0001", "first": "Al0.4375Ga0.5625N", "second": "Al0.125Ga0.875N"}, "junction": "Al₀.₄₃₇₅Ga₀.₅₆₂₅N/Al₀.₁₂₅Ga₀.₈₇₅N on AlN(0001)", "substrate": "AlN", "face": "0001", "method": "VASP. Each layer is strained to the substrate's lattice and relaxed in r²SCAN+rVV10. Its band edges are HSE06's, plus the shift that spin–orbit coupling gives the valence edge in r²SCAN. A superlattice of the two, relaxed in r²SCAN, lines them up. An alloy's conduction edge is the centre of its lowest unfolded valley.", "check_against_measurements": {"summary": "Against ten measured wurtzite junctions, all with GaN or ZnO as one side, changes in the barrier for holes were worse than predicting none. That comes from ScAlN on GaN, which missed a second-hand value (Jin et al., 2020, as quoted by Lonergan et al., 2026) by 0.79 eV. Our DFT code gives the same barrier within 0.01, and the cause is unchecked. Scandium was left out of these rules after that was seen. The other nine missed by 0.07 on average, where their measured barriers average only 0.11 and none is over 0.25, so they miss the bar too. Of four barriers for electrons, two came out at about half the measured value, and one at over twice it. Larger barriers are unchecked, and the gaps weren't scored.", "properties": {"barrier for electrons": {"bar": "missed, with only four measured junctions against the six needed, which were 0.18 eV off on barriers that average 0.33", "least_change_taken_as_resolved": "0.35 eV"}, "barrier for holes": {"bar": "missed, with an error in a change of 0.25 eV, or 0.09 without one junction with scandium, where predicting no change has 0.17 and the bar is half of that", "least_change_taken_as_resolved": "0.35 eV"}}, "failed": {"barrier for holes, counting one junction with scandium, which was then left out of the family": "an error in a change of 0.25 eV, against a bar of 0.09 and 0.17 for predicting no change"}}, "limits": "The atoms are at rest and the interfaces abrupt. Each layer is taken as coherent and uniform, whether or not it could be grown so. This method's gaps are mostly too small, by up to about 0.3 eV in cubic III–V compounds, 0.5 in cubic II–VI ones and 0.9 in ZnO, so it can close a narrow gap that is really open. On this polar face the layers' polarisation gives them fields. The barriers are the steps at the interfaces, without those. An alloy's small cell can split its top valence bands without any strain, which lifts its valence edge. The small cell also mixes the valleys, so the conduction edge can lie 0.3 eV above the cell's lowest level, and is then uncertain by about 0.1. The line-up is the mean over two cuts of the alloy's cell, of which the first is shown.", "definition": "A barrier is the step in energy that a carrier meets in passing from the first layer into the second, as the mean of the superlattice's two interfaces. For electrons it is the second layer's conduction edge less the first's, and for holes the first layer's valence edge less the second's.", "barriers_eV": {"HSE06": {"electrons": -0.386, "holes": -0.296}, "HSE06 with spin–orbit coupling": {"electrons": -0.386, "holes": -0.295}}, "alignment_as_calculated": "of type I, with both carriers in the second layer, though its smaller barrier is near enough to zero for the method's error to change the type", "fields_along_0001_in_the_superlattices_layers_MV_per_cm": [1.2, -1.6], "first_layer": {"material": "Al0.4375Ga0.5625N", "cell": "one special quasirandom structure of 32 atoms", "unstrained_a_by_Vegards_law_A": 3.147, "mean_strain_in_plane_percent": -1.43, "strain_along_growth_axis_percent": 0.86, "mean_tensile_stress_in_plane_GPa": -6.8, "mean_bond_lengths_A": {"Al–N": 1.88, "Ga–N": 1.931}, "band_gap_eV": {"HSE06": 4.265, "HSE06 with spin–orbit coupling": 4.265}, "HSE06_valleys_above_conduction_edge_eV": {"Γ": [0.0], "U": [1.43, 1.43, 1.43], "K": [1.84], "M": [2.42, 2.45, 2.43]}, "r2SCAN_splitting_of_top_two_valence_bands_by_strain_and_the_cells_low_symmetry_eV": 0.019, "structure_before_relaxing": {"cell_A": [[6.204, 0.0, 0.0], [-3.102, 5.373, 0.0], [0.0, 0.0, 10.266]], "symbols": ["Al", "N", "Al", "N", "Ga", "N", "Ga", "N", "Al", "N", "Al", "N", "Ga", "N", "Ga", "N", "Ga", "N", "Ga", "N", "Al", "N", "Ga", "N", "Ga", "N", "Al", "N", "Ga", "N", "Al", "N"], "positions_A": [[-0.0, 1.791, 1.283], [-0.0, 1.791, 3.208], [1.551, 0.895, 3.85], [1.551, 0.895, 0.642], [-0.0, 1.791, 6.416], [-0.0, 1.791, 8.341], [1.551, 0.895, 8.983], [1.551, 0.895, 5.775], [-1.551, 4.477, 1.283], [-1.551, 4.477, 3.208], [-0.0, 3.582, 3.85], [-0.0, 3.582, 0.642], [-1.551, 4.477, 6.416], [-1.551, 4.477, 8.341], [-0.0, 3.582, 8.983], [-0.0, 3.582, 5.775], [3.102, 1.791, 1.283], [3.102, 1.791, 3.208], [4.653, 0.895, 3.85], [4.653, 0.895, 0.642], [3.102, 1.791, 6.416], [3.102, 1.791, 8.341], [4.653, 0.895, 8.983], [4.653, 0.895, 5.775], [1.551, 4.477, 1.283], [1.551, 4.477, 3.208], [3.102, 3.582, 3.85], [3.102, 3.582, 0.642], [1.551, 4.477, 6.416], [1.551, 4.477, 8.341], [3.102, 3.582, 8.983], [3.102, 3.582, 5.775]]}, "structure_after_relaxing": {"cell_A": [[6.204, 0.0, 0.0], [-3.102, 5.373, 0.0], [0.0, 0.0, 10.266]], "symbols": ["Al", "N", "Al", "N", "Ga", "N", "Ga", "N", "Al", "N", "Al", "N", "Ga", "N", "Ga", "N", "Ga", "N", "Ga", "N", "Al", "N", "Ga", "N", "Ga", "N", "Al", "N", "Ga", "N", "Al", "N"], "positions_A": [[0.005, 1.791, 1.303], [0.034, 1.807, 3.194], [1.549, 0.892, 3.833], [1.519, 0.875, 0.686], [0.009, 1.795, 6.4], [0.004, 1.795, 8.335], [1.555, 0.895, 8.999], [1.586, 0.912, 5.727], [-1.558, 4.476, 1.301], [-1.557, 4.477, 3.206], [-0.006, 3.58, 3.819], [-0.035, 3.564, 0.699], [-1.551, 4.477, 6.401], [-1.583, 4.459, 8.347], [-0.006, 3.583, 9.014], [-0.003, 3.583, 5.703], [3.1, 1.8, 1.299], [3.069, 1.814, 3.239], [4.655, 0.899, 3.855], [4.686, 0.917, 0.667], [3.093, 1.796, 6.402], [3.094, 1.831, 8.302], [4.646, 0.901, 8.983], [4.619, 0.913, 5.798], [1.562, 4.473, 1.297], [1.558, 4.439, 3.243], [3.109, 3.583, 3.849], [3.141, 3.601, 0.603], [1.551, 4.466, 6.41], [1.579, 4.454, 8.363], [3.105, 3.577, 8.979], [3.104, 3.543, 5.734]]}}, "second_layer": {"material": "Al0.125Ga0.875N", "cell": "one special quasirandom structure of 32 atoms", "unstrained_a_by_Vegards_law_A": 3.172, "mean_strain_in_plane_percent": -2.21, "strain_along_growth_axis_percent": 1.15, "mean_tensile_stress_in_plane_GPa": -10.7, "mean_bond_lengths_A": {"Al–N": 1.874, "Ga–N": 1.925}, "band_gap_eV": {"HSE06": 3.584, "HSE06 with spin–orbit coupling": 3.584}, "HSE06_valleys_above_conduction_edge_eV": {"Γ": [0.0], "U": [1.81, 1.82, 1.81], "K": [2.38], "M": [3.08, 3.09, 3.08]}, "r2SCAN_splitting_of_top_two_valence_bands_by_strain_and_the_cells_low_symmetry_eV": 0.007, "structure_before_relaxing": {"cell_A": [[6.204, 0.0, 0.0], [-3.102, 5.373, 0.0], [0.0, 0.0, 10.449]], "symbols": ["Al", "N", "Ga", "N", "Ga", "N", "Ga", "N", "Ga", "N", "Al", "N", "Ga", "N", "Ga", "N", "Ga", "N", "Ga", "N", "Ga", "N", "Ga", "N", "Ga", "N", "Ga", "N", "Ga", "N", "Ga", "N"], "positions_A": [[-0.0, 1.791, 1.306], [-0.0, 1.791, 3.265], [1.551, 0.895, 3.918], [1.551, 0.895, 0.653], [-0.0, 1.791, 6.531], [-0.0, 1.791, 8.49], [1.551, 0.895, 9.143], [1.551, 0.895, 5.878], [-1.551, 4.477, 1.306], [-1.551, 4.477, 3.265], [-0.0, 3.582, 3.918], [-0.0, 3.582, 0.653], [-1.551, 4.477, 6.531], [-1.551, 4.477, 8.49], [-0.0, 3.582, 9.143], [-0.0, 3.582, 5.878], [3.102, 1.791, 1.306], [3.102, 1.791, 3.265], [4.653, 0.895, 3.918], [4.653, 0.895, 0.653], [3.102, 1.791, 6.531], [3.102, 1.791, 8.49], [4.653, 0.895, 9.143], [4.653, 0.895, 5.878], [1.551, 4.477, 1.306], [1.551, 4.477, 3.265], [3.102, 3.582, 3.918], [3.102, 3.582, 0.653], [1.551, 4.477, 6.531], [1.551, 4.477, 8.49], [3.102, 3.582, 9.143], [3.102, 3.582, 5.878]]}, "structure_after_relaxing": {"cell_A": [[6.204, 0.0, 0.0], [-3.102, 5.373, 0.0], [0.0, 0.0, 10.429]], "symbols": ["Al", "N", "Ga", "N", "Ga", "N", "Ga", "N", "Ga", "N", "Al", "N", "Ga", "N", "Ga", "N", "Ga", "N", "Ga", "N", "Ga", "N", "Ga", "N", "Ga", "N", "Ga", "N", "Ga", "N", "Ga", "N"], "positions_A": [[-0.0, 1.793, 1.318], [-0.0, 1.831, 3.21], [1.543, 0.899, 3.911], [1.514, 0.913, 0.668], [0.0, 1.799, 6.52], [-0.0, 1.794, 8.457], [1.546, 0.895, 9.147], [1.549, 0.897, 5.851], [-1.548, 4.477, 1.325], [-1.518, 4.459, 3.269], [-0.0, 3.574, 3.9], [0.0, 3.542, 0.662], [-1.541, 4.474, 6.517], [-1.545, 4.478, 8.462], [-0.0, 3.579, 9.149], [0.0, 3.578, 5.79], [3.102, 1.79, 1.312], [3.102, 1.792, 3.247], [4.66, 0.899, 3.911], [4.69, 0.913, 0.668], [3.102, 1.788, 6.53], [3.102, 1.787, 8.473], [4.658, 0.895, 9.147], [4.655, 0.897, 5.851], [1.548, 4.477, 1.325], [1.518, 4.459, 3.269], [3.102, 3.584, 3.923], [3.102, 3.585, 0.644], [1.541, 4.474, 6.517], [1.545, 4.478, 8.462], [3.102, 3.584, 9.133], [3.102, 3.581, 5.861]]}}, "superlattice_before_relaxing": {"cell_A": [[6.204, 0.0, 0.0], [-3.102, 5.373, 0.0], [0.0, 0.0, 31.042]], "symbols": ["Al", "N", "Al", "N", "Ga", "N", "Ga", "N", "Al", "N", "Al", "N", "Ga", "N", "Ga", "N", "Ga", "N", "Ga", "N", "Al", "N", "Ga", "N", "Ga", "N", "Al", "N", "Ga", "N", "Al", "N", "Al", "N", "Al", "N", "Al", "N", "Al", "N", "Ga", "N", "Ga", "N", "Ga", "N", "Al", "N", "Al", "N", "Ga", "N", "Ga", "N", "Ga", "N", "Ga", "N", "Al", "N", "Ga", "N", "Ga", "N", "Ga", "N", "Ga", "N", "Ga", "N", "Ga", "N", "Ga", "N", "Ga", "N", "Ga", "N", "Ga", "N", "Al", "N", "Ga", "N", "Ga", "N", "Al", "N", "Ga", "N", "Ga", "N", "Ga", "N", "Ga", "N"], "positions_A": [[0.005, 1.791, 1.303], [0.034, 1.807, 3.194], [1.549, 0.892, 3.833], [1.519, 0.875, 0.686], [0.009, 1.795, 6.4], [0.004, 1.795, 8.335], [1.555, 0.895, 8.999], [1.586, 0.912, 5.727], [-1.558, 4.476, 1.301], [-1.557, 4.477, 3.206], [-0.006, 3.58, 3.819], [-0.035, 3.564, 0.699], [-1.551, 4.477, 6.401], [-1.583, 4.459, 8.347], [-0.006, 3.583, 9.014], [-0.003, 3.583, 5.703], [3.1, 1.8, 1.299], [3.069, 1.814, 3.239], [4.655, 0.899, 3.855], [4.686, 0.917, 0.667], [3.093, 1.796, 6.402], [3.094, 1.831, 8.302], [4.646, 0.901, 8.983], [4.619, 0.913, 5.798], [1.562, 4.473, 1.297], [1.558, 4.439, 3.243], [3.109, 3.583, 3.849], [3.141, 3.601, 0.603], [1.551, 4.466, 6.41], [1.579, 4.454, 8.363], [3.105, 3.577, 8.979], [3.104, 3.543, 5.734], [0.005, 1.791, 11.569], [0.034, 1.807, 13.46], [1.549, 0.892, 14.099], [1.519, 0.875, 10.952], [-1.558, 4.476, 11.567], [-1.557, 4.477, 13.472], [-0.006, 3.58, 14.085], [-0.035, 3.564, 10.965], [3.1, 1.8, 11.565], [3.069, 1.814, 13.505], [4.655, 0.899, 14.121], [4.686, 0.917, 10.933], [1.562, 4.473, 11.563], [1.558, 4.439, 13.509], [3.109, 3.583, 14.115], [3.141, 3.601, 10.869], [-0.0, 1.793, 16.717], [0.0, 1.831, 18.609], [1.543, 0.899, 19.31], [1.514, 0.913, 16.067], [0.0, 1.799, 21.919], [-0.0, 1.794, 23.856], [1.546, 0.895, 24.546], [1.549, 0.897, 21.25], [-1.548, 4.477, 16.724], [-1.518, 4.459, 18.668], [-0.0, 3.574, 19.299], [0.0, 3.542, 16.061], [-1.541, 4.474, 21.916], [-1.545, 4.478, 23.861], [-0.0, 3.579, 24.548], [0.0, 3.578, 21.189], [3.102, 1.79, 16.712], [3.102, 1.792, 18.646], [4.66, 0.899, 19.31], [4.69, 0.913, 16.067], [3.102, 1.788, 21.929], [3.102, 1.787, 23.872], [4.658, 0.895, 24.546], [4.655, 0.897, 21.25], [1.548, 4.477, 16.724], [1.518, 4.459, 18.668], [3.102, 3.584, 19.322], [3.102, 3.585, 16.043], [1.541, 4.474, 21.916], [1.545, 4.478, 23.861], [3.102, 3.584, 24.533], [3.102, 3.581, 21.26], [-0.0, 1.793, 27.145], [0.0, 1.831, 29.038], [1.543, 0.899, 29.738], [1.514, 0.913, 26.495], [-1.548, 4.477, 27.152], [-1.518, 4.459, 29.097], [-0.0, 3.574, 29.728], [0.0, 3.542, 26.49], [3.102, 1.79, 27.14], [3.102, 1.792, 29.075], [4.66, 0.899, 29.738], [4.69, 0.913, 26.495], [1.548, 4.477, 27.152], [1.518, 4.459, 29.097], [3.102, 3.584, 29.75], [3.102, 3.585, 26.471]]}, "superlattice_after_relaxing": {"cell_A": [[6.204, 0.0, 0.0], [-3.102, 5.373, 0.0], [0.0, 0.0, 31.042]], "symbols": ["Al", "N", "Al", "N", "Ga", "N", "Ga", "N", "Al", "N", "Al", "N", "Ga", "N", "Ga", "N", "Ga", "N", "Ga", "N", "Al", "N", "Ga", "N", "Ga", "N", "Al", "N", "Ga", "N", "Al", "N", "Al", "N", "Al", "N", "Al", "N", "Al", "N", "Ga", "N", "Ga", "N", "Ga", "N", "Al", "N", "Al", "N", "Ga", "N", "Ga", "N", "Ga", "N", "Ga", "N", "Al", "N", "Ga", "N", "Ga", "N", "Ga", "N", "Ga", "N", "Ga", "N", "Ga", "N", "Ga", "N", "Ga", "N", "Ga", "N", "Ga", "N", "Al", "N", "Ga", "N", "Ga", "N", "Al", "N", "Ga", "N", "Ga", "N", "Ga", "N", "Ga", "N"], "positions_A": [[0.004, 1.799, 1.288], [0.036, 1.812, 3.183], [1.55, 0.892, 3.829], [1.513, 0.874, 0.669], [0.01, 1.794, 6.405], [0.004, 1.795, 8.341], [1.556, 0.895, 9.008], [1.586, 0.912, 5.724], [-1.544, 4.475, 1.289], [-1.549, 4.477, 3.197], [-0.005, 3.581, 3.826], [-0.038, 3.558, 0.614], [-1.553, 4.477, 6.403], [-1.584, 4.459, 8.351], [-0.006, 3.584, 9.02], [-0.002, 3.583, 5.707], [3.098, 1.79, 1.295], [3.07, 1.81, 3.234], [4.658, 0.9, 3.853], [4.69, 0.916, 0.656], [3.093, 1.798, 6.402], [3.095, 1.832, 8.305], [4.646, 0.901, 8.994], [4.62, 0.914, 5.797], [1.543, 4.47, 1.289], [1.552, 4.439, 3.236], [3.11, 3.583, 3.836], [3.138, 3.603, 0.654], [1.554, 4.466, 6.413], [1.581, 4.454, 8.367], [3.105, 3.577, 8.992], [3.105, 3.544, 5.725], [0.005, 1.793, 11.581], [0.036, 1.81, 13.468], [1.542, 0.892, 14.123], [1.52, 0.875, 10.964], [-1.555, 4.476, 11.584], [-1.553, 4.477, 13.49], [-0.006, 3.576, 14.117], [-0.036, 3.564, 10.971], [3.101, 1.799, 11.589], [3.069, 1.811, 13.536], [4.664, 0.9, 14.147], [4.686, 0.918, 10.946], [1.559, 4.473, 11.581], [1.554, 4.439, 13.529], [3.11, 3.588, 14.13], [3.141, 3.6, 10.885], [0.008, 1.799, 16.698], [0.005, 1.835, 18.596], [1.544, 0.899, 19.296], [1.511, 0.912, 16.018], [-0.001, 1.798, 21.911], [-0.001, 1.793, 23.856], [1.546, 0.896, 24.546], [1.549, 0.896, 21.243], [-1.546, 4.477, 16.698], [-1.516, 4.459, 18.651], [0.0, 3.576, 19.288], [-0.004, 3.54, 16.008], [-1.542, 4.474, 21.911], [-1.546, 4.478, 23.863], [0.0, 3.579, 24.547], [-0.001, 3.579, 21.184], [3.093, 1.793, 16.694], [3.099, 1.794, 18.633], [4.662, 0.9, 19.286], [4.69, 0.914, 16.088], [3.103, 1.788, 21.92], [3.102, 1.787, 23.872], [4.657, 0.895, 24.549], [4.655, 0.897, 21.237], [1.545, 4.467, 16.704], [1.517, 4.455, 18.655], [3.103, 3.585, 19.307], [3.104, 3.586, 16.008], [1.542, 4.475, 21.908], [1.545, 4.479, 23.861], [3.101, 3.584, 24.532], [3.103, 3.582, 21.253], [0.0, 1.794, 27.151], [0.001, 1.834, 29.048], [1.539, 0.896, 29.755], [1.514, 0.914, 26.502], [-1.547, 4.476, 27.155], [-1.514, 4.459, 29.103], [-0.005, 3.572, 29.749], [0.0, 3.541, 26.496], [3.1, 1.789, 27.15], [3.099, 1.789, 29.094], [4.664, 0.9, 29.75], [4.689, 0.913, 26.506], [1.546, 4.475, 27.161], [1.514, 4.457, 29.117], [3.106, 3.586, 29.756], [3.101, 3.584, 26.48]]}, "run_times": ["r²SCAN+rVV10 relaxation of a strained layer in VASP, 2 runs (32 atoms): 1,243 to 1,383 s each on 16 vCPUs (AMD EPYC, Intel Xeon).", "r²SCAN and HSE06 levels of a strained layer in VASP, 2 runs (32 atoms): 2,197 to 3,158 s each on 16 vCPUs (AMD EPYC).", "r²SCAN levels of a strained layer, without and with spin–orbit coupling, in VASP, 2 runs (32 atoms): 943 to 1,049 s each on 16 vCPUs (AMD EPYC, Intel Xeon).", "r²SCAN relaxation of the superlattice in VASP, 2 runs (96 atoms): 1,176 to 2,480 s each on 60 vCPUs (AMD EPYC, Intel Xeon)."]}